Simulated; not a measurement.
{"subject": "Segregation of Cl in place of Ir to the coincidence interface of IrAl(110) with O-terminated α-quartz SiO2(0001)", "series": ["Guests in place of Ir at the coincidence interface of IrAl(110) with O-terminated α-quartz SiO2(0001), in which the guest changes", "Cl in place of Ir at the interfaces of IrAl (CsCl type), in which the other material or the faces that meet changes"], "method": "Plane-wave PAW r²SCAN, at a cutoff of 570 eV, with no spin–orbit coupling, zero-point energy or entropy. The periodic cell has 228 sites and one guest for every 1.27 nm² of the interface, 8.5 Å from its images. Its size is fixed, and its second interface, whose atoms are held, is 12.9 Å away across the IrAl. The learned potential PET-MAD proposed forms at the interface from 61 starts. r²SCAN relaxed 7 of those forms, mostly the likeliest to be lowest. The perfect crystal, in a cell of 128 sites, was searched likewise. Throughout, the perfect crystal included, the guest replaces one Ir atom. It may prefer another sort of site, which isn't compared here. A guest beside a vacancy wasn't tried, and a large one may lie lower there. Nor was it tried on the sites of the SiO2 or inside that, where it may lie lower. Relaxations ran to 0.015 eV/Å, looser than the program's default, on 3 k-points with a Gaussian smearing of 0.25 eV. Each energy is a single point on 19 k-points, at a smearing of 0.15 eV, with a search for lower electronic states, extrapolated to no smearing. In those the program solves a few k-points and interpolates to the rest, which isn't its default, and the search's trials take a coarser mesh. The other cells' meshes are about as dense. The other methods are such single points on r²SCAN's lowest structures, scaled to their own volume of IrAl: PBEsol (510 eV, lengths × 0.9984) and RPBE (510 eV, lengths × 1.0128). Neighbours are an element's atoms up to 1.25 times as far as its nearest. A segregation energy is a form's energy less that of the guest's lowest form in the perfect crystal, so a negative one means that the interface binds it. The perfect crystal's lowest form was also relaxed in r²SCAN in a cell of 432 sites. That changes its lowest energy by -0.22 eV in r²SCAN, and the segregation energies count from there. PBEsol and RPBE take r²SCAN's change. Whether the guest would dissolve or precipitate isn't tested.", "known_errors": "In our tests on 6 cases at interfaces, twice the area moved the lowest segregation energy by 0.04 eV on average (8% of the mean size, and at most 0.11 eV), and the change in the work of separation by 0.07 eV on average (8% of the mean size, and at most 0.18 eV). Harder searches on other potentials found a form over 0.05 eV lower, in the bulk or at the interface, in none of 20 random cases, and on the faces in 4 of 20. None of those tests had a compound wire or SiO2. Perfect IrAl is barely stable against vacancies, and in r²SCAN slightly unstable. ", "lab_check": "Too few measurements could be compared to pass or fail our segregation energies at interfaces. Against the only one, a loosely measured enthalpy at Al's interface with Al₂O₃, r²SCAN bound the guest too weakly, by 57% of the measured size.", "clean_interface": {"method": "r²SCAN", "surface_cells_of_wire_and_partner": [10, 6], "angle_between_their_shortest_lattice_vectors_deg": 0.0, "wire_strain_percent": 0, "partner_principal_strains_percent": [1.4, -0.6], "wire_thickness_A": 12.9, "partner_thickness_A": 11.5, "wire_atoms_in_a_full_layer": 20, "wire_atoms_added_at_the_interface": 6, "wires_outer_layers": [{"atoms": 6, "spacing_from_the_partners_first_layer_A": 0.51}, {"atoms": 20, "spacing_from_the_partners_first_layer_A": 2.4}], "pairs_across_the_interface": {"Al-O": {"shortest_A": 1.7, "within_2.24_A": {"pairs_per_nm2": 14.2, "mean_A": 1.84}}, "Al-Si": {"shortest_A": 3.0}, "Ir-O": {"shortest_A": 3.05}, "Ir-Si": {"shortest_A": 4.02}}, "work_of_separation_J_m2": 6.38, "parted_face": "The faces keep the interface's own arrangement or number of atoms, so they aren't both perfect.", "work_of_adhesion_against_a_perfect_face_J_m2": 5.23, "work_of_parting_one_layer_within_the_wire_J_m2": 3.75, "bonds_that_the_partners_bare_face_formed_A": {"O-O": [1.61, 1.61, 1.61, 1.61, 1.62, 1.62]}, "partner": "Every layer of it has distorted, by 0.19 to 1.0 Å.", "found_by": "learned potentials' searches over translations and the number of the wire's formula units, with the lowest forms relaxed in r²SCAN. The orientation and termination were chosen, and the interface was kept sharp.", "antisites": "The clean interface already has Ir on sites of the crystal's Al (1.3 to 1.4 Å from the plane). Sites here are named by their atoms in the clean cell. So a guest or vacancy in such an atom's place is really on the other sublattice, and its binding includes that antisite's removal, while the other element in its place restores the crystal's order."}, "doubts": ["Some of these results are doubtful; see the notes after them."], "in_the_perfect_crystal": [{"form": "in place of Ir", "r²SCAN": {"site_without_the_guest": {"neighbours": "8 Al at a mean 2.59 Å and 6 Ir at a mean 2.99 Å", "Voronoi_volume_A3": 13.4}, "guest_off_that_site_A": 0.64, "guest_to_neighbours_A": {"Al": [2.35, 2.37, 2.39, 2.41, 2.91, 2.93], "Ir": [2.48]}, "guest_Voronoi_volume_A3": 13.5, "largest_move_of_the_host_A": 0.12, "guest_Bader_charge_e": -1.1}}], "at_the_interface": [{"form": "off its site, on the plane, with one Ir site (the roomiest) left empty 1.7 Å away", "such_places_per_nm2": 0.79, "r²SCAN": {"site_without_the_guest": {"neighbours": "6 Ir at a mean 2.70 Å, 5 Al at a mean 2.92 Å and 4 O at a mean 3.81 Å", "Voronoi_volume_A3": 17.8}, "guest_off_that_site_A": 1.74, "guest_to_neighbours_A": {"Ir": [2.39, 2.42], "O": [3.03, 3.05, 3.07, 3.15, 3.19, 3.62], "Al": [3.18, 3.18, 3.29, 3.34, 3.37, 3.51, 3.75], "Si": [3.29, 3.72, 4.09]}, "guest_Voronoi_volume_A3": 21.0, "largest_move_of_the_host_A": 0.16, "guest_Bader_charge_e": -0.46, "segregation_energy_eV": -5.6}}, {"form": "off its site, on the plane, with one Ir site (the tightest) left empty 2.4 Å away", "such_places_per_nm2": 0.79, "r²SCAN": {"site_without_the_guest": {"neighbours": "6 Al at a mean 2.53 Å, 5 Ir at a mean 2.91 Å and 3 O at a mean 3.62 Å", "Voronoi_volume_A3": 14.4}, "guest_off_that_site_A": 2.36, "guest_to_neighbours_A": {"Al": [2.23], "Ir": [2.47], "O": [2.97, 3.01, 3.02, 3.15, 3.3, 3.48]}, "guest_Voronoi_volume_A3": 19.9, "largest_move_of_the_host_A": 0.58, "guest_Bader_charge_e": -0.75, "segregation_energy_eV": -5.09}}, {"form": "off its site, on the plane, with one Ir site left empty 1.8 Å away", "such_places_per_nm2": 0.79, "r²SCAN": {"site_without_the_guest": {"neighbours": "7 Ir at a mean 2.74 Å, 5 Al at a mean 3.06 Å and 3 O at a mean 3.69 Å", "Voronoi_volume_A3": 17.7}, "guest_off_that_site_A": 1.8, "guest_to_neighbours_A": {"Ir": [2.39, 2.44], "Al": [2.8, 3.2, 3.25, 3.28, 3.44], "O": [3.04, 3.06, 3.14, 3.33, 3.36, 3.51, 3.56], "Si": [3.18, 3.87]}, "guest_Voronoi_volume_A3": 21.1, "largest_move_of_the_host_A": 0.44, "guest_Bader_charge_e": -0.49, "segregation_energy_eV": -4.87}}, {"form": "off its site, on the plane, with one Ir site left empty 2.1 Å away", "such_places_per_nm2": 0.79, "r²SCAN": {"site_without_the_guest": {"neighbours": "7 Al at a mean 2.60 Å, 4 Ir at a mean 2.98 Å and 3 O at a mean 3.70 Å", "Voronoi_volume_A3": 15.7}, "guest_off_that_site_A": 2.07, "guest_to_neighbours_A": {"Al": [2.24], "Ir": [2.55], "O": [3.05, 3.05, 3.17, 3.24, 3.38, 3.51, 3.74]}, "guest_Voronoi_volume_A3": 22.7, "largest_move_of_the_host_A": 1.48, "guest_Bader_charge_e": -0.73, "segregation_energy_eV": -4.81}}, {"form": "off its site, on the plane, with one Ir site left empty 1.7 Å away", "such_places_per_nm2": 0.79, "r²SCAN": {"site_without_the_guest": {"neighbours": "6 Al at a mean 2.61 Å, 5 Ir at a mean 2.92 Å and 3 O at a mean 3.74 Å", "Voronoi_volume_A3": 16.1}, "guest_off_that_site_A": 1.66, "guest_to_neighbours_A": {"Al": [2.49, 2.69], "Ir": [2.52], "O": [2.84, 2.93, 3.08, 3.21, 3.49, 3.5], "Si": [3.31, 3.42, 3.97]}, "guest_Voronoi_volume_A3": 20.6, "largest_move_of_the_host_A": 0.29, "guest_Bader_charge_e": -0.74, "segregation_energy_eV": -4.79}}, {"form": "off its site, on the plane, with one Ir site left empty 2.1 Å away", "such_places_per_nm2": 0.79, "r²SCAN": {"site_without_the_guest": {"neighbours": "7 Al at a mean 2.57 Å and 4 Ir at a mean 2.97 Å", "Voronoi_volume_A3": 14.8}, "guest_off_that_site_A": 2.1, "guest_to_neighbours_A": {"Al": [2.22], "Ir": [2.53], "O": [3.06, 3.11, 3.13, 3.14, 3.15, 3.42, 3.79]}, "guest_Voronoi_volume_A3": 20.8, "largest_move_of_the_host_A": 0.87, "guest_Bader_charge_e": -0.73, "segregation_energy_eV": -4.79}}], "lowest_form": {"segregation_energy_eV": {"r²SCAN": -5.6, "PBEsol": -4.91, "RPBE": -4.82}, "agreement": "The methods agree on the sign. In r²SCAN, PBEsol and RPBE the interface binds the guest. They span 0.78 eV, or 14% of the largest."}, "cohesion": {"method": "The cell is parted between its two materials by 13 Å of vacuum, with a dipole correction, and relaxed. The change in the work of separation is the guest's energy on the faces less that in its lowest form at the interface (Rice and Wang's measure), so a positive one strengthens it and a negative one embrittles it. This is ideal brittle parting, with no plasticity, and it matters only as far as the guest gathers there. r²SCAN relaxed 9 of the potential's forms on the faces. The two materials stay joined at the cell's second interface.", "lab_check": "This sort missed its lab check, of the sign of a guest's effect on adhesion. With the guest in the lowest form that counted on either face, r²SCAN (in some cases r²SCAN+rVV10) had the right sign in 12 of 13 cases where it lowers a measured adhesion, and in 6 of 11 where it raises one (3 of 11 before we found values on oxides' faces unsound, and stopped counting them). With the guest kept on the wire's face those were 9 of 13 and 9 of 11. Most of the measurements are loose, and a bare face can be far more reactive than a real one.", "doubts": ["The bare oxygen-rich face is far more reactive than a real one, and the lowest way of pairing its oxygens wasn't searched for.", "Some of these results are doubtful; see the notes after them."], "with_the_guest_on_the_face_of_the_wire": {"form": "0.3 Å beyond the outermost plane of the face of IrAl, with one Ir site left empty 1.9 Å away", "r²SCAN": {"site_without_the_guest": {"neighbours": "3 Al at a mean 2.35 Å"}, "guest_off_that_site_A": 1.93, "guest_to_neighbours_A": {"Al": [2.12]}, "largest_move_of_the_host_A": 0.39, "guest_Bader_charge_e": -0.86, "change_in_work_function_eV": 0.3, "segregation_energy_eV": -7.58}, "change_in_work_of_separation_eV_per_guest": {"r²SCAN": -1.98, "PBEsol": -2.15, "RPBE": -1.95}, "at_this_coverage": {"r²SCAN": {"J_m2": -0.25, "percent_of_the_clean_work": -3.9}}, "agreement": "The methods agree on the sign. In r²SCAN, PBEsol and RPBE it lowers the work of this parting, which may not be the easiest. They span 0.20 eV, or 9% of the largest."}, "with_the_guest_on_the_face_of_the_other_material": "No value is given. That parting may be the easier one.", "notes_on_the_results": {"doubts": ["Relaxed again without the guest, the host of the form on the IrAl ends in another form, 1.78 eV below the clean parted cell in r²SCAN. The guest's energies there count from that host. If it takes that form only once the guest has gone, they're too high by as much.", "A form on the faces that relaxed about 2.0 eV lower isn't counted, since in it the guest and another defect lie apart.", "The clean IrAl parts more easily within itself, so this isn't where the joint would break, and its own atoms may also gain by staying on the other face.", "So its faces are metastable, and the value of a guest that disturbs them is unsure by up to about 1.8 eV."]}}, "structure": {"about": "The lowest form at the interface, relaxed in r²SCAN, in Å, from the guest outwards. The interface is normal to z.", "cell": [[0.0, 8.467, 0.0], [-14.968, 0.0, 0.0], [-0.551, -0.964, 24.381]], "atoms": "Cl 0.00 0.00 0.00; Ir 1.43 1.08 -1.58; Ir -1.47 1.05 -1.60; O -2.85 -0.41 0.94; O 2.83 -0.78 0.83; O -1.61 1.79 1.91; O 1.32 -0.06 2.87; Al -2.86 -1.11 -0.85; Al 0.26 -3.15 0.41; O 0.99 -2.45 1.79; Si 2.05 -1.33 2.20; Al -0.10 3.13 -1.03; Al -2.87 1.54 0.73; Al 2.92 -1.30 -1.06; Al 3.37 0.89 0.45; O 0.08 3.52 0.83; Si -0.55 2.91 2.25; Al -0.02 0.90 -3.64; Ir -1.62 -3.26 -1.46; Ir 1.54 -3.33 -1.66; Ir -1.52 -1.19 -3.58; Si -3.11 -1.31 2.32; O 0.61 2.39 3.27; Ir 1.48 -1.20 -3.64; O -1.83 -1.73 3.25; Si 1.15 1.05 4.01; Al 2.98 3.09 -1.52; O 3.80 1.81 1.82; Ir -3.20 3.09 -1.27; Al 2.93 0.91 -3.63; Al -3.03 0.92 -3.58; Al -0.08 -3.30 -3.51; Ir 4.45 0.93 -1.66; Ir -4.58 0.77 -1.51; O 3.20 -1.82 3.23; Ir -1.55 3.04 -3.64; O -3.80 -2.67 1.83; Ir 1.47 3.02 -3.70; O -3.98 -0.26 3.20; O 0.10 0.54 5.14; Si -1.35 -3.10 4.01; O -4.00 2.99 1.66; O -1.27 -4.26 2.90; O 0.08 -2.88 4.71; Al -3.79 -3.97 0.68; O 2.58 1.30 4.73; O -2.48 0.98 5.00; Al -3.03 -3.29 -3.59; Ir -4.57 -3.09 -1.56; Ir 4.47 -3.28 -1.62; Al 2.98 -3.31 -3.71; Al -0.04 -1.20 -5.68; Ir 4.45 -1.19 -3.71; Ir -4.53 -1.17 -3.64; Si -3.96 0.76 4.45; Ir -1.53 0.92 -5.76; Ir 1.46 0.91 -5.79; Si 4.84 2.96 2.20; Si -1.25 0.71 6.00; Al 5.91 -1.14 -1.53; Si 3.73 -3.17 3.93; Al -6.32 1.08 0.46; Al -6.25 -1.28 -0.82; O 4.05 -4.20 2.72; Al -0.05 3.04 -5.71; O -4.57 2.20 4.05; Al -3.01 -1.19 -5.65; Si -5.26 2.78 2.71; Al 2.93 -1.20 -5.73; Ir 4.47 3.05 -3.70; Ir -4.53 3.06 -3.71; O 2.58 -3.75 4.90; O -6.59 -0.72 0.95; O 5.72 3.42 0.87; O -2.39 -3.58 5.17; Al 6.00 2.89 -1.00; Ir -5.87 3.08 -1.24; Si 1.21 -3.46 5.71; Ir -1.52 -3.31 -5.73; O -6.26 1.75 2.03; Ir 1.44 -3.32 -5.77; Al 5.97 -3.31 0.39; Si 3.73 0.71 5.70; O 6.37 -2.32 1.71; O -1.58 -0.63 6.85; Al 5.96 0.95 -3.69; Al -6.00 0.93 -3.63; O 6.55 0.04 2.75; O 5.12 0.53 4.92; Al 2.95 3.04 -5.74; Al -3.01 3.04 -5.71; O 3.33 -0.73 6.31; O 5.88 2.50 3.35; Ir 4.44 0.92 -5.79; O 0.76 3.60 6.37; Ir -4.51 0.93 -5.77; O -1.14 1.95 7.03; O 1.42 -2.39 6.89; O -4.95 0.20 5.60; O -4.89 -2.90 4.94; Si 6.31 1.07 3.97; O 5.07 -2.89 4.78; O -6.65 -1.78 3.40; Ir 7.46 0.91 -1.67; Al 5.96 -3.32 -3.62; Al -6.01 -3.28 -3.65; Si 7.40 -1.21 2.21; Si -3.77 -3.41 5.98; Al -0.03 0.93 -7.89; O -6.02 -4.31 3.02; Si 2.42 -1.29 7.53; Ir 4.46 -3.31 -5.80; Ir -4.51 -3.31 -5.76; Ir -1.53 -1.18 -7.82; Ir 1.46 -1.21 -7.85; Si -6.25 -3.16 4.13; O 3.91 1.73 6.95; Si -0.08 3.02 7.62; O -3.62 -2.29 7.12; Ir 7.46 -3.33 -1.59; O 1.62 -0.06 8.17; Al 5.95 -1.19 -5.74; Al -6.00 -1.19 -5.71; Ir 7.43 -1.19 -3.68; Si -2.66 -1.25 7.88; Al 2.94 0.92 -7.91; Al -3.03 0.93 -7.89; Ir -1.52 3.04 -7.83; Al -0.04 -3.31 -7.89; Ir 1.46 3.04 -7.87; O -4.25 3.70 6.72; Al 5.97 3.04 -5.73; Si -6.40 0.74 6.06; O -7.31 1.27 4.84; Al -6.03 3.05 -5.73; Ir 7.48 3.05 -3.68; Al -3.00 -3.29 -7.85; Al 2.96 -3.31 -7.90; O 0.85 2.32 8.73; Ir -4.51 -1.19 -7.82; Ir 4.44 -1.18 -7.87; Si 6.13 -3.46 5.86; O -3.64 -0.11 8.51; O 5.70 3.55 6.40; O -0.87 -4.23 8.31; Si 4.79 2.91 7.58; Si 1.01 0.83 9.36; Ir 7.45 0.91 -5.78; O 3.29 -1.97 8.70; O -1.92 -1.99 9.10; Ir 4.45 3.03 -7.86; Ir -4.52 3.05 -7.83; O -6.21 1.94 7.12; O -7.39 -3.60 5.18; O 6.19 -2.48 7.15; O -7.13 -0.51 6.73; O -0.37 0.21 9.84; Si -5.25 3.04 7.80; Al 5.95 0.93 -7.90; Al -6.01 0.93 -7.87; Ir 7.45 -3.30 -5.77; Al -0.05 -1.18 -9.92; O 3.83 -4.44 8.21; Ir -1.54 0.96 -9.94; Ir 1.48 0.92 -9.96; O -4.36 2.33 8.97; Si -1.51 -3.47 9.57; Al 5.94 -3.30 -7.90; Al -6.02 -3.29 -7.88; Si -3.92 0.96 9.65; O 5.99 -0.27 8.59; Al -0.01 3.01 -10.05; Al -3.01 -1.20 -9.99; Al 2.96 -1.20 -10.06; Si 7.00 -1.28 7.85; Ir -1.52 -3.31 -9.95; Si 3.49 -3.40 9.41; Ir 1.46 -3.32 -9.98; O 5.74 2.34 8.77; Al -3.04 3.06 -9.91; Al 2.98 3.04 -10.00; Ir 7.45 -1.19 -7.84; O 1.96 0.92 10.69; Ir -4.52 0.93 -9.95; Ir 4.45 0.91 -9.99; O -2.68 0.91 10.75; O 2.25 -3.91 10.27; Ir 7.45 3.05 -7.84; Si 5.94 0.98 9.61; O -0.49 -3.30 10.85; Ir -4.51 -3.28 -9.90; O -2.74 -4.31 10.17; O -6.22 -4.33 8.50; Ir 4.44 -3.30 -9.96; O -6.92 -1.84 8.96; Al -0.96 0.16 11.46; Al -6.02 -1.18 -9.92; Al 5.96 -1.21 -9.97; O 4.75 0.73 10.69; O -5.04 0.51 10.78; O 4.75 -3.23 10.45; Al 5.96 3.05 -9.97; Al -6.01 3.03 -9.95; Si -6.45 -3.22 9.63; Ir 1.31 -0.98 -11.94; Ir -1.47 -0.98 -11.93; O -5.09 -3.07 10.51; Al 2.44 -0.11 12.08; Ir 7.45 0.94 -9.93; Ir -1.67 3.22 -11.94; Ir 1.57 3.12 -12.00; Al -0.01 -3.41 -12.11; Al -3.12 0.93 -12.18; Al -3.84 -4.06 11.49; Ir -4.59 -1.06 -11.93; Ir 7.45 -3.30 -9.95; Ir 4.56 -1.12 -11.99; Al 2.35 -4.15 12.00; O -7.65 1.08 10.48; Ir -4.49 3.30 -11.91; Ir 4.58 3.30 -11.95; Al -6.63 0.13 11.66; Al 5.91 0.98 -12.15; Al 5.64 -4.17 11.67; O -7.56 -3.68 10.78; Al -6.05 -3.26 -12.06; Ir 7.54 -0.94 -11.93; Ir 7.48 3.17 -11.92"}, "notes_on_the_results": {"doubts": ["In r²SCAN, at the interface, the cell without the guest is magnetic, which may be an artefact."]}, "run_times": ["relaxations with the learned potential PET-MAD, which propose the guest's sites, 3 runs (128 to 228 atoms): 66 to 1,188 s each on 16 vCPUs (AMD EPYC).", "r²SCAN relaxation, 3 runs (128 atoms): 104 to 295 s each on 8 vCPUs (AMD EPYC, Intel Xeon).", "r²SCAN single point, with a search for lower electronic states, in the DFT code (128 atoms): 34 s on one H200.", "r²SCAN single point, with a search for lower electronic states, in the DFT code, 2 runs (128 atoms): 288 to 322 s each on 16 vCPUs (AMD EPYC, Intel Xeon).", "PBEsol stresses of the perfect crystal, for its lattice, in the DFT code (2 atoms): 8 s on 16 vCPUs (AMD EPYC).", "PBEsol single point, with a search for lower electronic states, in the DFT code, 2 runs (128 atoms): 143 to 253 s each on 16 vCPUs (AMD EPYC, Intel Xeon).", "RPBE stresses of the perfect crystal, for its lattice, in the DFT code (2 atoms): 8 s on 16 vCPUs (AMD EPYC).", "RPBE single point, with a search for lower electronic states, in the DFT code (128 atoms): 104 s on 16 vCPUs (Intel Xeon).", "RPBE single point, with a search for lower electronic states, in the DFT code (128 atoms): 27 s on one H200.", "r²SCAN relaxation, 18 runs (228 to 432 atoms): 25 to 51 s each on one H100.", "r²SCAN relaxation, 14 runs (228 atoms): 255 to 1,051 s each on 16 vCPUs (AMD EPYC, AMD EPYC 9755, Intel Xeon, Intel Xeon 6975P-C).", "r²SCAN single point, with a search for lower electronic states, in the DFT code, 9 runs (128 to 432 atoms): 48 to 267 s each on one H100.", "r²SCAN single point, with a search for lower electronic states, in the DFT code, 6 runs (228 atoms): 652 to 2,224 s each on 32 vCPUs (AMD EPYC, Intel Xeon).", "PBEsol single point, with a search for lower electronic states, in the DFT code, 7 runs (228 atoms): 33 to 54 s each on one H100.", "RPBE single point, with a search for lower electronic states, in the DFT code, 7 runs (228 atoms): 36 to 64 s each on one H100."]}